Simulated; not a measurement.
{"formula": "Na4CuMo3O12", "space_group": "P-1", "property": "orbital make-up of the electronic states", "method": {"name": "r²SCAN+U (U = 3 eV on Cu and 2.7 eV on Mo), with Löwdin's projections of the states", "program": "our DFT code", "known_error": "In our tests on eleven compounds of Cr to Ni, VASP's U, which acts on other orbitals than our DFT code's, gave the d states 1 to 9 points more of the valence edge, in one made the lowest empty state another band's, and moved the d states' centre up by up to 0.4 eV and the anion's p down by up to 0.6 in the five where those were compared, while another choice of orbitals often changes a share by 10 to 60% of itself."}, "notes": ["Our DFT code projects the states on free atoms' orbitals, made orthogonal by Löwdin's method, and our own script averages over energy, so counts and shares are approximate.", "A shell's centre is the mean energy of the middle 80% of its filled states, over all its element's atoms, and its marks are the means around their 10% and 90% points. Its count includes its share of the bonds, so a formally empty shell has one too.", "What a shell has below the lowest energy that is counted, as in the 2s bands of N, O and F, is left out, so its count can be short.", "Energies are from the valence-band top, and states are counted down to −12 eV. A shell may have gaps between its marks, so its centre is a mean and needn't be a level. Weight in a distant band can pull a mark far out, and the centre too.", "The U lowers the filled states of the shell that it acts on and raises the empty ones, so these figures depend on its size.", "The shares of the highest filled and the lowest empty state are means over any states that are degenerate with them. Those within 0.3 eV can differ, since a flatter band nearby can outweigh that state.", "The rest of the states lies in shells that aren't named, such as most elements' outer s, or in no orbital, as between the atoms. Most metals' empty p shells aren't projected on, so their neighbours' counts and shares take in part of that weight.", "The remaining notes are on the crystal's structure and ground state.", "In our tests on ten oxides and oxychlorides of divalent Cu, the gap in r²SCAN with a U missed measured ones by 0.4 eV on average, and was from 1.0 too narrow to 0.4 too wide.", "r²SCAN+U can choose the wrong magnetic order, or give one to a crystal that really has none."], "caution": "The crystal's structure or ground state is in some doubt; see the notes after the results.", "structure": {"cell": {"a": 9.321, "b": 10.224, "c": 12.946, "alpha": 105.21, "beta": 93.14, "gamma": 106.28}, "sites": [["Na", "1a", 0, 0, 0], ["Na", "1g", 0, 0.5, 0.5], ["Na", "2i", -0.0057, 0.2462, 0.2589], ["Na", "2i", 0.1248, 0.9115, 0.4675], ["Na", "2i", 0.2219, 0.0088, 0.2367], ["Na", "2i", 0.2281, 0.516, 0.739], ["Na", "2i", 0.4411, 0.9995, 0.8754], ["Na", "2i", 0.4806, 0.6383, 0.1072], ["Na", "2i", 0.518, 0.1127, 0.6411], ["Cu", "2i", 0.1414, 0.4237, 0.9641], ["Cu", "2i", 0.4651, 0.5147, 0.3744], ["Mo", "2i", 0.1664, 0.1427, 0.7549], ["Mo", "2i", 0.1671, 0.6245, 0.2433], ["Mo", "2i", 0.1923, 0.7524, 0.9853], ["Mo", "2i", 0.23, 0.2852, 0.4756], ["Mo", "2i", 0.3814, 0.278, 0.1178], ["Mo", "2i", 0.3897, 0.7709, 0.5974], ["O", "2i", -0.0009, 0.7337, 0.0033], ["O", "2i", 0.0381, 0.2694, 0.4776], ["O", "2i", 0.0456, 0.0174, 0.807], ["O", "2i", 0.0415, 0.5072, 0.2996], ["O", "2i", 0.1114, 0.0928, 0.6154], ["O", "2i", 0.121, 0.5635, 0.0978], ["O", "2i", 0.1584, 0.3191, 0.8184], ["O", "2i", 0.1617, 0.7986, 0.2951], ["O", "2i", 0.204, 0.1808, 0.1405], ["O", "2i", 0.2136, 0.8484, 0.8908], ["O", "2i", 0.2189, 0.6762, 0.6311], ["O", "2i", 0.2457, 0.5943, 0.9263], ["O", "2i", 0.2466, 0.1158, 0.4193], ["O", "2i", 0.2706, 0.3886, 0.3823], ["O", "2i", 0.3096, 0.8555, 0.1064], ["O", "2i", 0.3251, 0.3732, 0.6125], ["O", "2i", 0.3556, 0.1415, 0.78], ["O", "2i", 0.3557, 0.8773, 0.5171], ["O", "2i", 0.3571, 0.6309, 0.2745], ["O", "2i", 0.3608, 0.39, 0.0365], ["O", "2i", 0.4675, 0.1572, 0.0468], ["O", "2i", 0.4751, 0.6455, 0.5202], ["O", "2i", 0.4919, 0.1079, 0.2868], ["O", "2i", 0.4987, 0.3863, 0.2427]], "relaxed_in": "r²SCAN+U (U = 3 eV on Cu and 2.7 eV on Mo)", "starting_structure": "a measured one from the Crystallography Open Database"}, "values": {"filled_shells": {"Cu 3d": {"electrons_per_atom": 9.1, "centre_eV": -2.91, "lower_mark_eV": -5.1, "upper_mark_eV": -0.7}, "Mo 4d": {"electrons_per_atom": 3.4, "centre_eV": -3.72, "lower_mark_eV": -4.7, "upper_mark_eV": -2.6}, "O 2p": {"electrons_per_atom": 4.9, "centre_eV": -2.09, "lower_mark_eV": -4.3, "upper_mark_eV": -0.6}}, "shares_within_0.3_eV_of_the_valence_band_top_percent": {"O 2p": 73, "Cu 3d": 22, "Mo 4d": 2, "the rest": 3}, "shares_within_0.3_eV_of_the_conduction_band_bottom_percent": {"Cu 3d": 61, "O 2p": 21, "Mo 4d": 11, "the rest": 6}, "shares_of_the_highest_filled_state_percent": {"O 2p": 73, "Cu 3d": 21, "Mo 4d": 2, "the rest": 4}, "shares_of_the_lowest_empty_state_percent": {"Cu 3d": 61, "O 2p": 21, "Mo 4d": 11, "the rest": 7}}, "ground_state": {"method": "r²SCAN+U", "program": "our DFT code", "energy_above_hull_meV_per_atom": 13, "magnetic_order": "antiferromagnetic"}, "notes_on_the_results": {"notes": ["The remaining notes are on the crystal's structure and ground state.", "The electrons with a U may settle in several states, and this is the lowest that a search found in this cell."]}, "run_times": {"this_property": ["Our DFT code, r²SCAN+U single point with density of states (80 atoms, 3×3×3 k-mesh, 210-point k-mesh for the density of states, spin-polarised): 2.0 h on 16 vCPUs (Intel Xeon)."]}}